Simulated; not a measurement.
{"formula": "CsLiUBr6", "space_group": "P-31c", "property": "electric field gradients and quadrupole couplings", "method": {"name": "r²SCAN+U (U = 1 eV on uranium)", "program": "dft", "known_error": "In our tests on 74 crystals, none a known magnet or with a U, 83 quadrupole couplings lay typically 10% from the measured ones, but small ones can be far off, and in four salts with nearly degenerate d orbitals Fe's Mössbauer splittings were mostly 1.6 to 3 times too large."}, "notes": ["The gradients are for atoms at rest. Vzz is the tensor's principal value of largest size. A coupling is the size of eQVzz/h, for the isotope's tabulated quadrupole moment Q (Stone, IAEA, INDC(NDS)-0833, 2021).", "Spin–orbit coupling is left out, which can move the gradients at and beside U. In our tests it moved some heavy elements' by next to nothing, and Bi's in Bi₂Se₃ by over half.", "The gradients are those of the magnetic state, whose order, uneven filling of the orbitals or slight distortion can give a site a gradient or an asymmetry that the structure's symmetry forbids. Where it makes a site's atoms differ, the largest is given. An NQR line leaves out the hyperfine field of that order, which would split it.", "The remaining notes are on the crystal's structure and ground state.", "The ground state's moments on uranium are the spins alone, without the orbital moments that spin–orbit coupling brings. The real moments on uranium, and their order, may be quite different, or they may vanish.", "In our tests on UO₂, CeO₂ and CeF₃, the gap in r²SCAN+U was about 1 to 3 eV too narrow (against the measured gaps in Chen and Kaltsoyannis, J. Phys. Chem. C 126, 11426, 2022; Lukens et al., Chemical Science, 2023; and Itoh et al., Journal of Luminescence, 2009).", "With spin–orbit coupling a gap in r²SCAN+U is usually too narrow, so it needn't be nearer the real one than the gap without.", "r²SCAN+U can choose the wrong magnetic order, or give one to a crystal that really has none."], "caution": "The crystal's structure or ground state is in some doubt; see the notes after the results.", "values": {"sites": {"Cs": {"Vzz_1e21_V_per_m2": -4.76, "asymmetry": 0.0, "isotope": "133Cs", "quadrupole_coupling_size_MHz": 0.395, "highest_NQR_line_MHz": 0.085}, "Li": {"Vzz_1e21_V_per_m2": -0.007, "asymmetry": 0.0, "isotope": "7Li", "quadrupole_coupling_size_MHz": 0.0069, "highest_NQR_line_MHz": 0.0035}, "U": {"Vzz_1e21_V_per_m2": null}, "Br": {"Vzz_1e21_V_per_m2": 8.48, "asymmetry": 0.68, "Vzz_axis": "towards a neighbouring U", "isotope": "79Br", "quadrupole_coupling_size_MHz": 63.3, "highest_NQR_line_MHz": 34.0}}}, "structure": {"cell": {"a": 7.141, "c": 16.59}, "sites": [["Cs", "2b", 0, 0, 0], ["Li", "2c", "1/3", "2/3", 0.25], ["U", "2d", "2/3", "1/3", 0.25], ["Br", "12i", -0.0016, 0.3654, 0.6526]], "relaxed_in": "r²SCAN+U (U = 1 eV on uranium)", "starting_structure": "a calculated one from the Alexandria database"}, "ground_state": {"method": "r²SCAN+U", "program": "dft", "energy_above_hull_meV_per_atom": 27, "magnetic_order": "ferromagnetic", "kind_of_order_is_decided_in_this_method": false}, "notes_on_the_results": {"notes": ["In 10²¹ V/m², Vzz comes out as +6.55 (asymmetry 0.00) at U. That isn't given as a value, since the f shell may be partly filled, and this calculation can't be relied on for which of its orbitals are filled.", "By Löwdin's projections, Br's p orbital along the axis of Vzz holds 1.71 electrons, and the two across it 1.84 each on average. These counts move charge from anions to cations, so they compare only between sites with like neighbours, and to about 0.03 electron. In our tests an imbalance of under 0.2 electron followed the gradient poorly.", "The remaining notes are on the crystal's structure and ground state.", "The magnetic order is undecided, since the lowest states are too close to rank with confidence. The spins lie 7.1 Å or more apart and hardly couple, so they would be paramagnetic at all but the lowest temperatures.", "The electrons with a U may settle in several states, and this is the lowest that a search found in this cell."]}, "run_times": {"this_property": ["r²SCAN+U single point with electric field gradients (18 atoms, 75 k-points, spin-polarised): 31 s on 16 vCPUs (Intel Xeon).", "r²SCAN+U single point (18 atoms, 75 k-points, spin-polarised): 69 s on 16 vCPUs (Intel Xeon).", "Together these used 27 vCPU-minutes."]}}